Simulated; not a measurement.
{"formula": "Na4P4O8N4H4·2H2O", "space_group": "C2/c", "property": "electric field gradients and quadrupole couplings", "method": {"name": "r²SCAN", "program": "dft", "known_error": "In our tests on 74 crystals, 83 quadrupole couplings of various elements lay typically 10% from the measured ones, and within 25% four times in five, though small ones can be far off."}, "notes": ["The gradients are for atoms at rest. Vzz is the tensor's principal value of largest size. A coupling is the size of eQVzz/h, for the isotope's tabulated quadrupole moment Q (Stone, IAEA, INDC(NDS)-0833, 2021). A site's number counts its element's sites in the structure's order.", "Our tests had no ²H, and no ¹⁴N in a molecule. Where water or a CH₃, NH₃ or NH₄ group turns, a measured coupling is an average, and can be far smaller.", "The remaining notes are on the crystal's structure and ground state.", "The gap in r²SCAN is typically 20 to 30% too narrow, by our tests."], "caution": "Some of these results are doubtful; see the notes after them.", "values": {"sites": {"Na1": {"Vzz_1e21_V_per_m2": 0.45, "asymmetry": 0.76, "Vzz_axis": "at 54° to its shortest bond (to O)", "isotope": "23Na", "quadrupole_coupling_size_MHz": 1.13, "highest_NQR_line_MHz": 0.616}, "Na2": {"Vzz_1e21_V_per_m2": 1.37, "asymmetry": 0.56, "Vzz_axis": "at 80° to its shortest bond (to O)", "isotope": "23Na", "quadrupole_coupling_size_MHz": 3.46, "highest_NQR_line_MHz": 1.82}, "P1": {"Vzz_1e21_V_per_m2": -3.84, "asymmetry": 0.53}, "P2": {"Vzz_1e21_V_per_m2": -4.28, "asymmetry": 0.6}, "O1": {"Vzz_1e21_V_per_m2": 7.73, "asymmetry": 0.11, "isotope": "17O", "quadrupole_coupling_size_MHz": 4.78, "highest_NQR_line_MHz": 1.43}, "O2": {"Vzz_1e21_V_per_m2": 7.96, "asymmetry": 0.23, "isotope": "17O", "quadrupole_coupling_size_MHz": 4.93, "highest_NQR_line_MHz": 1.46}, "O3": {"Vzz_1e21_V_per_m2": 7.65, "asymmetry": 0.03, "isotope": "17O", "quadrupole_coupling_size_MHz": 4.73, "highest_NQR_line_MHz": 1.42}, "O4": {"Vzz_1e21_V_per_m2": 7.86, "asymmetry": 0.14, "isotope": "17O", "quadrupole_coupling_size_MHz": 4.87, "highest_NQR_line_MHz": 1.45}, "O5": {"Vzz_1e21_V_per_m2": -13.4, "asymmetry": 0.83, "isotope": "17O", "quadrupole_coupling_size_MHz": 8.29, "highest_NQR_line_MHz": 2.25}, "N1": {"Vzz_1e21_V_per_m2": -8.2, "asymmetry": 0.01, "isotope": "14N", "quadrupole_coupling_size_MHz": 4.05, "highest_NQR_line_MHz": 3.05}, "N2": {"Vzz_1e21_V_per_m2": -8.05, "asymmetry": 0.03, "isotope": "14N", "quadrupole_coupling_size_MHz": 3.98, "highest_NQR_line_MHz": 3.01}, "H1": {"Vzz_1e21_V_per_m2": 3.27, "asymmetry": 0.17, "isotope": "2H", "quadrupole_coupling_size_MHz": 0.226, "highest_NQR_line_MHz": 0.179}, "H2": {"Vzz_1e21_V_per_m2": 3.23, "asymmetry": 0.17, "isotope": "2H", "quadrupole_coupling_size_MHz": 0.224, "highest_NQR_line_MHz": 0.177}, "H3": {"Vzz_1e21_V_per_m2": 3.23, "asymmetry": 0.12, "isotope": "2H", "quadrupole_coupling_size_MHz": 0.223, "highest_NQR_line_MHz": 0.174}, "H4": {"Vzz_1e21_V_per_m2": 3.72, "asymmetry": 0.11, "isotope": "2H", "quadrupole_coupling_size_MHz": 0.257, "highest_NQR_line_MHz": 0.2}}}, "structure": {"cell": {"a": 22.196, "b": 5.136, "c": 15.615, "beta": 134.16}, "sites": [["Na", "8f", 0.0962, 0.1573, 0.1051], ["Na", "8f", 0.2455, 0.4267, 0.0949], ["P", "8f", 0.0544, 0.3363, 0.4224], ["P", "8f", 0.1191, 0.4618, 0.312], ["O", "8f", 0.0226, 0.086, 0.4287], ["O", "8f", 0.1163, 0.4933, 0.536], ["O", "8f", 0.1541, 0.2897, 0.8827], ["O", "8f", 0.1718, 0.3124, 0.301], ["O", "8f", 0.2069, 0.1438, 0.7136], ["N", "8f", 0.0256, 0.462, 0.6755], ["N", "8f", 0.0988, 0.2567, 0.3724], ["H", "8f", 0.0127, 0.2687, 0.6554], ["H", "8f", 0.1063, 0.0627, 0.3678], ["H", "8f", 0.1734, 0.2869, 0.6562], ["H", "8f", 0.2496, 0.1158, 0.7122]], "relaxed_in": "r²SCAN", "starting_structure": "a calculated one from the Materials Project"}, "ground_state": {"method": "r²SCAN", "program": "dft", "energy_above_hull_meV_per_atom": 37, "magnetic_order": "none"}, "notes_on_the_results": {"notes": ["Where the asymmetry is near 1, Vzz's sign and axis say little."]}, "run_times": {"this_property": ["r²SCAN single point with electric field gradients (60 atoms, 81 k-points): 19 s on 16 vCPUs (AMD EPYC)."]}}